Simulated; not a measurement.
{"formula": "MgCd3O4", "space_group": "Cmmm", "property": "band gap under pressure", "method": {"name": "r²SCAN, from cells of slightly less and more volume with the shape and atoms relaxed, at 0 K", "program": "dft", "known_error": "In our tests of r²SCAN on nine mostly stiff crystals without moments, the gap's dE/d ln V was on average 1.0 eV from the measured one and its dE/dP 7 meV per GPa, though a soft crystal's error per GPa can be many times that."}, "notes": ["The remaining notes are on the crystal's structure and ground state.", "The gap of an oxide of Zn, Cd, In or tetravalent Sn in r²SCAN is often half the real one."], "caution": "The crystal's structure or ground state is in some doubt; see the notes after the results.", "values": {"gap_slope_with_pressure_meV_per_GPa": 12.9, "gap_slope_with_log_volume_eV": -1.94, "least_direct_gap_slope_with_log_volume_eV": -1.94, "hydrostatic_bulk_modulus_GPa": 151}, "structure": {"cell": {"a": 6.524, "b": 9.219, "c": 3.245}, "sites": [["Mg", "2a", 0, 0, 0], ["Cd", "2b", 0.5, 0, 0], ["Cd", "4f", 0.25, 0.25, 0.5], ["O", "4h", 0.2318, 0, 0.5], ["O", "4i", 0, 0.237, 0]], "relaxed_in": "r²SCAN", "starting_structure": "a guess, made by putting other elements into another crystal's structure, and relaxing or resizing it with learned potentials"}, "ground_state": {"method": "r²SCAN", "program": "dft", "energy_above_hull_meV_per_atom": 61, "band_gap_eV": 0.51, "magnetic_order": "none"}, "notes_on_the_results": {"notes": ["With 2% less and more volume (steps of 0.02 in ln V), and the shape and atoms relaxed, the pressure changes by +3.15 and −2.88 GPa, which is a bulk modulus of 151 GPa. Each 1% of volume changes a by 0.32%, b by 0.34% and c by 0.35%.", "The r²SCAN gap changes by +39 meV when squeezed and by −39 meV when stretched, so dE/d ln V is −1.94 eV and dE/dP is 12.9 meV per GPa.", "The gap stays direct, so the least direct gap has nearly the same slope.", "The remaining notes are on the crystal's structure and ground state.", "Learned potentials relaxed some other structures of this formula and put them higher, and DFT didn't calculate them, so one may still be lower."]}, "run_times": {"this_property": ["r²SCAN relaxation in a fixed cell, 6 runs (8 atoms, 384 k-points): from 5 s (1 step) to 10 s (2 steps) on 16 vCPUs (AMD EPYC), summing to 50 s.", "r²SCAN single point with band energies, 3 runs (8 atoms, 240 k-points, bands at 79 k-points): 9 to 10 s each on 4 vCPUs (AMD EPYC), summing to 28 s.", "Together these used 15 vCPU-minutes."]}}